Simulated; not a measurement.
{"formula": "NaFeZr2F11", "space_group": "C2/m", "property": "Raman spectrum", "method": {"name": "harmonic modes at Γ, from force constants by displacements in r²SCAN+U", "program": "The DFT code, with our own scripts for the modes and their symmetries", "known_error": "In our tests on 11 magnets with a gap, ten of them with a U, half of 62 measured Raman lines were met within 1.2%, and nine in ten within 3.8%; none of those crystals had an imaginary mode at Γ."}, "notes": ["Only a few kinds of bond are examined in naming a mode's motion, so it may also stretch others.", "The magnetic order has less symmetry than the atoms, and the modes are averaged over its domains, so any splitting that it causes is left out.", "Scattering by magnons is left out.", "Wavevectors q are in the reciprocal axes of the conventional cell.", "The remaining notes are on the crystal's structure and ground state.", "In our tests on five chlorides and bromides, the gap in r²SCAN with a U was up to 1.5 eV too narrow. We have tested no fluoride, whose gap may be several eV too narrow.", "r²SCAN+U can choose the wrong magnetic order, or give one to a crystal that really has none."], "caution": "Some of these results are doubtful; see the notes after them.", "values": {"lines_allowed_by_symmetry": 18, "strongest_line_cm-1": null, "strongest_line_percent_of_area": null, "strongest_line_efficiency_1e-9_per_cm_per_sr": null, "total_efficiency_1e-9_per_cm_per_sr": null, "lines": [{"frequency_cm-1": 18, "symmetry": "Bg", "kinetic_energy_and_motion": "F 100%"}, {"frequency_cm-1": 74, "symmetry": "Ag", "kinetic_energy_and_motion": "F 86%"}, {"frequency_cm-1": 79, "symmetry": "Bg", "kinetic_energy_and_motion": "F 98%"}, {"frequency_cm-1": 123, "symmetry": "Bg", "kinetic_energy_and_motion": "F 81%, Zr 19%"}, {"frequency_cm-1": 138, "symmetry": "Ag", "kinetic_energy_and_motion": "F 95%"}, {"frequency_cm-1": 169, "symmetry": "Ag", "kinetic_energy_and_motion": "F 83%, Zr 17%"}, {"frequency_cm-1": 177, "symmetry": "Bg", "kinetic_energy_and_motion": "F 70%, Zr 30%"}, {"frequency_cm-1": 207, "symmetry": "Ag", "kinetic_energy_and_motion": "F 56%, Zr 44%"}, {"frequency_cm-1": 221, "symmetry": "Bg", "kinetic_energy_and_motion": "F 86%"}, {"frequency_cm-1": 238, "symmetry": "Bg", "kinetic_energy_and_motion": "F 89%"}, {"frequency_cm-1": 258, "symmetry": "Ag", "kinetic_energy_and_motion": "F 81%, Zr 19%"}, {"frequency_cm-1": 325, "symmetry": "Ag", "kinetic_energy_and_motion": "Zr 71%, F 29%"}, {"frequency_cm-1": 390, "symmetry": "Bg", "kinetic_energy_and_motion": "F 91%; stretches Zr–F"}, {"frequency_cm-1": 442, "symmetry": "Ag", "kinetic_energy_and_motion": "F 94%; stretches Zr–F and Fe–F"}, {"frequency_cm-1": 450, "symmetry": "Bg", "kinetic_energy_and_motion": "F 86%; stretches Zr–F"}, {"frequency_cm-1": 514, "symmetry": "Ag", "kinetic_energy_and_motion": "F 94%; stretches Zr–F"}, {"frequency_cm-1": 581, "symmetry": "Ag", "kinetic_energy_and_motion": "F 83%, Zr 17%; stretches Zr–F"}, {"frequency_cm-1": 608, "symmetry": "Ag", "kinetic_energy_and_motion": "F 97%; stretches Zr–F"}], "optical_modes_by_where_symmetry_allows_them": {"Raman": "10Ag + 8Bg", "infrared": "9Au + 15Bu"}}, "structure": {"cell": {"a": 9.152, "b": 6.764, "c": 7.823, "beta": 116.49}, "sites": [["Na", "2a", 0, 0, 0], ["Fe", "2c", 0, 0, 0.5], ["Zr", "4i", 0.4948, 0, 0.7654], ["F", "2d", 0, 0.5, 0.5], ["F", "4g", 0, 0.3294, 0], ["F", "4i", 0.2457, 0, 0.6514], ["F", "4i", 0.267, 0, 0.1068], ["F", "8j", 0.0188, 0.2078, 0.3094]], "relaxed_in": "r²SCAN+U (U = 2.5 eV on Fe)", "starting_structure": "a measured one from the Crystallography Open Database"}, "ground_state": {"method": "r²SCAN+U", "program": "dft", "energy_above_hull_meV_per_atom": 3, "magnetic_order": "antiferromagnetic", "kind_of_order_is_decided_in_this_method": false}, "notes_on_the_results": {"notes": ["The lines' areas aren't calculated. The DFT code gives a magnet's only in a GGA, and in PBEsol without a U this one has no gap, or almost none.", "An imaginary frequency means that in r²SCAN+U the crystal would distort along that vibration. Moving the atoms along the vibration at 57i cm⁻¹ would lower the space group to Cm.", "An imaginary mode, Bu at 57i cm⁻¹, isn't Raman-active, and so isn't among the lines.", "Its harmonic spectrum, by frozen waves, has a mode of 64i cm⁻¹ at q = (1/2, 1/2, 1/2), so the crystal may distort at 0 K, and all of this is for the undistorted structure.", "The remaining notes are on the crystal's structure and ground state.", "The magnetic order is undecided, since the lowest states are too close to rank with confidence.", "The gap depends on the order: in r²SCAN+U and on the same k-points, another state, with a net moment of 4.0 μB per formula unit, has a gap that is 0.05 eV narrower."]}, "run_times": {"this_property": ["r²SCAN+U finite-difference Γ-point phonons with their ground state (30 atoms, 24 k-points, spin-polarised): 19 min on 16 vCPUs (AMD EPYC).", "PBEsol single point (30 atoms, 24 k-points, spin-polarised): 15 s on 16 vCPUs (Intel Xeon).", "Together these used 5.2 vCPU-hours."]}}